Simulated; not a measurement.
{"formula": "SrIn2O4", "space_group": "Pnma", "property": "point defect", "of": {"defect": "interstitial O"}, "method": {"name": "r²SCAN supercell at one k-point, searched from several starting structures in PBEsol, relaxed in VASP, given its energies by single points in our DFT code, corrected for its size, and set against HSE06's band edges, with VASP's changes of energy in a larger supercell of 168 atoms", "program": "VASP 6.6.1 for the supercells' structures, with our DFT code for their energies, our DFT code for the band edges and the permittivity, and pydefect 0.10.1 for the correction", "known_error": "This sort of defect wasn't checked systematically, but donors' levels deeper than 0.1 eV were 0.4 eV from measured ones on average, and anion vacancies' 0.6 eV; formation energies were 0.5 eV off for Schottky and Frenkel pairs, nearly all in halides, and a like calculation of neutral oxygen vacancies was 0.8 eV off; those tests had no larger supercell. All those tests but the oxygen vacancies' had VASP's energies for the supercells, and not our DFT code's. The cells weren't relaxed again in our DFT code, which would usually change the energies only slightly. A capture's relaxation and emission peak are more sensitive to that."}, "notes": ["Charges from +2 to −2 were calculated, in a supercell of 84 atoms whose images lie 9.8 Å apart. There, at one mean-value k-point, away from Γ, VASP relaxed 49 defect structures with PBEsol, and then, with r²SCAN, the best at each charge that the defect held. A relaxation stops, often at its first step in the second functional, once it is predicted to gain under 4 meV more in the first or 8 meV in the second, and that gain is counted. One that runs out of steps may have up to 50 meV left. The size correction (after Kumagai and Oba) uses a static permittivity of 12.5 to 14.5 by axis.", "O₂ is taken as no richer than at 1000 K and 1 bar, and all else is at 0 K.", "The remaining notes are on the crystal's structure and ground state.", "The gap in r²SCAN is typically 20 to 30% too narrow, by our tests."], "caution": "Some of these results are doubtful; see the notes after them.", "structure": {"cell": {"a": 9.85, "b": 3.276, "c": 11.531}, "sites": [["Sr", "4c", 0.2442, 0.25, 0.1526], ["In", "4c", 0.0695, 0.25, 0.3887], ["In", "4c", 0.0812, 0.25, 0.8939], ["O", "4c", 0.0805, 0.25, 0.5745], ["O", "4c", 0.2933, 0.25, 0.8334], ["O", "4c", 0.3792, 0.25, 0.5211], ["O", "4c", 0.4773, 0.25, 0.2828]], "relaxed_in": "r²SCAN", "starting_structure": "a measured one from the Crystallography Open Database"}, "values": {"host_band_gap_eV": 3.46, "stable_charges": [2, 1, 0, -2], "further_charges_may_be_stable": true, "transition_levels": [{"charges": "+2/+1", "above_valence_band_eV": 0.67, "below_conduction_band_eV": 2.79}, {"charges": "+1/0", "above_valence_band_eV": 0.92, "below_conduction_band_eV": 2.54}, {"charges": "0/-2", "above_valence_band_eV": 2.95, "below_conduction_band_eV": 0.51}], "formation_energy_with_fermi_level_at_valence_band_top_eV": {"+2": 1.08, "+1": 1.75, "0": 2.67, "-1": 5.62, "-2": 8.57}, "formation_energy_with_fermi_level_in_mid_gap_eV": 2.67, "growth_for_these_energies": {"favours_the_defect": "most", "chemical_potentials_from_elements_at_0_K_eV": {"O": -1.1}, "in_equilibrium_with": ["O₂ gas at 1000 K and 1 bar"]}, "opposite_growth": {"chemical_potentials_from_elements_at_0_K_eV": {"O": -3.25}, "in_equilibrium_with": ["elemental In", "solid SrO from the Materials Project"], "adds_to_formation_energy_eV": 2.15}, "unpaired_electrons": {"+2": 0, "+1": 1, "0": 0, "-2": 0}, "capture_of_a_carrier": {"charge_before": 1, "captures": "electron", "zero_phonon_line_eV": 2.54, "relaxation_energy_eV": 0.86, "mean_phonon_energy_meV": 60, "huang_rhys_factor": 14.4, "classical_barrier_to_nonradiative_capture_eV": 0.82, "emission_peak_if_radiative_eV": 1.68, "emission_width_at_300_K_eV": 0.59}}, "ground_state": {"method": "r²SCAN", "program": "our DFT code", "energy_above_hull_meV_per_atom": 0, "magnetic_order": "none"}, "notes_on_the_results": {"notes": ["Aligned by the mean electrostatic potential, HSE06's valence-band top lies 0.72 eV below r²SCAN's, and its conduction-band bottom 0.15 eV above r²SCAN's, whose gap is 2.60 eV with the supercell's settings. Unless it is said below, a deep level stays put while those edges move, so its depth changes by that edge's shift.", "The formation energies and levels are from single points in our DFT code with r²SCAN, at the same k-point, on the structures that VASP relaxed: the perfect cell's and the defect's at charges of +2, +1, 0, −1 and −2. The elements' energies are our DFT code's too, as the chemical potentials are. The structures, the spins, the orbitals that decide which states count, the changes in the larger supercell and the relaxation that follows a capture are VASP's. So are r²SCAN's own gap and band edges above.", "With r²SCAN, VASP also relaxed the states that are stable or nearly so in a larger supercell, of 168 atoms whose images lie 13.9 Å apart, and corrected them likewise. That changed their energies by −0.11 eV at +2, −0.04 eV at +1, −0.02 eV at 0, +0.01 eV at −1 and +0.04 eV at −2. The results include those changes, while the structures, the relaxation that follows a capture and any other state's energy are the first cell's. Counting from the valence-band top, the first cell alone gave (+2/+1) at 0.60 eV; (+1/0) at 0.91 eV; (0/−2) at 2.92 eV.", "The level (0/−2) takes more than one electron at once, but there the charge −1 lies 0.01 eV higher, so near that a negative U isn't shown.", "At a charge of −2, it has 3 In at 2.29 to 2.42 Å, 2 Sr at 2.32 Å and 4 O at 2.40 to 2.74 Å, and one O atom has moved 1.3 Å away from it. At a charge of 0, it has 1 O at 1.50 Å. At a charge of +1, with one unpaired electron and 61% of the atoms' spin on two O, it has 1 O at 1.44 Å. At a charge of +2, it has 2 O at 1.51 Å.", "From its element at 0 K, whatever else that would form, it costs 1.10 eV less.", "At a charge of +1 the defect can capture an electron from the conduction-band bottom, which frees 2.54 eV. The atoms then move, by 2.3 amu^½ Å in mass-weighted distance, and give 0.86 eV to phonons, so the emission peaks at 1.68 eV. Of that relaxation, 0.29 eV is the correction for the cell's size, mostly for the ions' polarisation beyond it. The motion and its forces are only those within the cell. By the forces that set off that motion, the phonons' mean energy is 60 meV, and so the Huang–Rhys factor is 14. That makes the band 0.53 eV wide at half its height in the cold, and 0.59 eV at 300 K. The two states' parabolas cross 0.82 eV up, which is the classical barrier to capture without light. Any error in HSE06's gap passes into these energies. Stiff modes rule the phonons' mean energy, so the Huang–Rhys factor is a lower bound. In our tests in GaN, this method's emission peaks were 0.15 to 0.9 eV too low.", "The level (+2/+1) lies inside r²SCAN's own valence band, and would leave the gap if it moved with that edge to HSE06's. Each charge's spin was chosen at a k-point that splits degenerate levels, and in PBEsol unless another came close there, so a higher one may be the true one. Only its likeliest places were calculated, so a lower one may have been missed. Only the nearest neighbours are listed, so longer bonds may be left out. HSE06 often makes so wide a gap too narrow, by a few tenths of an eV or, in the widest, by over 2 eV, so levels may lie further from one edge or both than is given, and one just inside the true gap may be missed. The edges' error also passes into the formation energies of charged states, and of those with a shallow or localised carrier."]}, "run_times": {"this_property": ["Our DFT code, r²SCAN single point, 7 runs: from 14 s (28 atoms, 24 k-points) to 1.9 min (85 atoms, 1 k-point, spin-polarised, charged cell) on 4 vCPUs (Intel Xeon), summing to 5.0 min.", "Our DFT code, HSE06 single point with band energies (28 atoms, 24 k-points, bands at 7 k-points): 2.5 min on 16 vCPUs (AMD EPYC).", "Our DFT code, r²SCAN single point with band energies (28 atoms, 81 k-points, bands at 4 k-points): 41 s on 4 vCPUs (Intel Xeon Platinum 8259CL).", "Our DFT code, r²SCAN DFPT Γ-point phonons, permittivity and Born charges with their ground state (28 atoms, 48 k-points, further k-points of its own for the field's response): 22 min on 4 vCPUs (Intel Xeon Platinum 8259CL).", "pydefect, finite-size charge corrections, 44 runs: 2 to 3 s each on 4 vCPUs (AMD EPYC), summing to 1.9 min.", "Its runs, timed or not, include those on the perfect crystal, and any on an element, but not those behind its hull of competing phases."]}}